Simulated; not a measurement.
{"formula": "Ca2Ge", "space_group": "Fm-3m", "property": "doping limits", "method": {"name": "r²SCAN supercells of the charged native defects, at one k-point, corrected for their size, and set against HSE06's band edges", "program": "VASP 6.6.1, with our DFT code for the band edges and the permittivity, and pydefect 0.10.1 for the correction", "known_error": "Where two crystals' limits differed by 0.75 eV or more, the one with the lower value had reached the higher measured carrier density in 26 of 26 p-type pairs, mostly against three oxides, and 36 of 47 n-type ones, and in wide gaps the limits can be too hopeful by 0.7 eV or more."}, "notes": ["The limits are from vacancies of Ca and Ge; interstitial Ca and Ge; the antisites Ge on Ca and Ca on Ge. Net charges are in brackets, with any spin. With its electrons paired, each is taken at its usual charges, or, if it has none, at growing charges of both signs, up to one that is too great for it, and beyond 4 only as far as its ions' full charges lead. Unpaired electrons are tried where one of those states has a level for them. A listed state needn't be the defect's stable one anywhere in the gap, and at a high charge may include carriers that the host traps beside it. The supercell has 48 atoms, and its images lie 12.4 Å apart. There, at one mean-value k-point, away from Γ, VASP relaxed 54 defect structures with PBEsol, and then, with r²SCAN, each defect's best at each charge that it held. A relaxation stops, often at its first step in the second functional, once it is predicted to gain under 4 meV more in the first or 8 meV in the second, and that gain is counted. One that runs out of steps may have up to 50 meV left. The size correction (after Kumagai and Oba) uses a static permittivity of 15.9.", "A limit is the Fermi level at which the first of these native defects costs nothing, and says nothing of whether a dopant dissolves or is shallow."], "structure": {"cell": {"a": 7.172}, "sites": [["Ca", "8c", 0.25, 0.25, 0.25], ["Ge", "4a", 0, 0, 0]], "relaxed_in": "r²SCAN", "starting_structure": "a calculated one from the Materials Project"}, "values": {"host_band_gap_eV": 1.03, "p_type_limit_above_valence_band_eV": 0.28, "n_type_limit_below_conduction_band_eV": -1.11, "growth_for_these_limits": "the best for each doping"}, "ground_state": {"method": "r²SCAN", "program": "our DFT code", "energy_above_hull_meV_per_atom": 0, "magnetic_order": "none"}, "notes_on_the_results": {"notes": ["Aligned by the mean electrostatic potential, HSE06's valence-band top lies 0.20 eV below r²SCAN's, and its conduction-band bottom 0.02 eV above r²SCAN's, whose gap is 0.81 eV with the supercell's settings. The chemical potentials are bounded by the crystal's competing phases, calculated in our DFT code with r²SCAN at 0 K. Any lower form of its own formula is ignored.", "p-type limit: 0.28 eV, counted from the valence-band top into the gap. With the Fermi level there, interstitial Ca (2+) costs nothing. By HSE06's edges that is too near the edge to tell whether p-type doping is hindered. This is in the growth that favours p-type doping most, with chemical potentials, counted from the elements at 0 K, of −0.68 eV for Ca and −0.82 eV for Ge, in equilibrium with solid Ca₅Ge₃ from the Materials Project.", "In that growth, with the Fermi level at the valence-band top, the formation energies, in the order in which the donors would pin it, are −0.55 eV for interstitial Ca (2+), −0.33 eV for interstitial Ca (3+, spin 1/2), 0.07 eV for interstitial Ge (2+), 1.08 eV for Ca on Ge (5+, spin 1/2), 0.80 eV for the Ge vacancy (3+, spin 1/2), 0.66 eV for the Ge vacancy (2+), 2.35 eV for Ca on Ge (6+), 1.78 eV for Ca on Ge (4+), 0.91 eV for Ge on Ca (2+) and 1.45 eV for Ge on Ca (+, spin 1/2). Where a defect costs more at a greater charge, by these energies it never takes that charge with the Fermi level in the gap. Interstitial Ca (2+) has 8 Ca at 3.28 Å and 6 Ge at 3.44 Å.", "n-type limit: −1.11 eV, counted from the conduction-band bottom into the gap, and so inside the band. Only with the Fermi level there would the Ca vacancy (2−) cost nothing. This is in the growth that favours n-type doping most, with chemical potentials, counted from the elements at 0 K, of 0.00 eV for Ca and −2.17 eV for Ge, in equilibrium with elemental Ca.", "In that growth, with the Fermi level at the conduction-band bottom, the formation energies, in the order in which the acceptors would pin it, are 2.22 eV for the Ca vacancy (2−), 3.51 eV for interstitial Ge (2−), 4.84 eV for Ge on Ca (2−), 2.78 eV for the Ca vacancy (−, spin 1/2), 3.00 eV for interstitial Ge (−, spin 1/2) and 4.50 eV for Ge on Ca (−, spin 1/2). Where a defect costs more at a greater charge, by these energies it never takes that charge with the Fermi level in the gap. Around the Ca vacancy (2−), its 4 nearest Ge (at first 3.11 Å away) move about 0.2 Å outwards, and its 6 nearest Ca (at first 3.59 Å away) move about 0.3 Å inwards.", "The Ge vacancy (4+), interstitial Ge (4+), interstitial Ge (3+), Ge on Ca (4+) and Ge on Ca (3+) are left out, since each doesn't hold that charge here, and takes electrons from the valence band or from distant atoms. Interstitial Ge (+), Ca on Ge (2+), the Ge vacancy (4−), the Ge vacancy (2−), the Ge vacancy (3−), the Ge vacancy (−), interstitial Ge (4−), interstitial Ge (3−), Ge on Ca (4−), Ge on Ca (3−), Ca on Ge (2−) and Ca on Ge (−) are left out, since each doesn't hold that charge here, and gives electrons to the conduction band or to distant atoms. Whether a defect holds a charge was tested only in PBEsol or r²SCAN, so a state that is left out might be held with the Fermi level between r²SCAN's band edge and HSE06's. A hole or an electron in a wide orbital that is made of a band's own states is taken to move with that band's edge from r²SCAN to HSE06. The formation energies above include that change, which is 0.20 eV for interstitial Ca (3+, spin 1/2), 0.02 eV for Ge on Ca (+, spin 1/2), 0.41 eV for Ca on Ge (6+), 0.20 eV for the Ca vacancy (−, spin 1/2), 0.04 eV for interstitial Ge (2−), 0.02 eV for interstitial Ge (−, spin 1/2), 0.04 eV for Ge on Ca (2−) and 0.02 eV for Ge on Ca (−, spin 1/2). Far inside a band, a charge state that wasn't calculated can form first. So may one that the defect doesn't hold at the band's edge. Such a limit can therefore be too hopeful, by up to about 1 eV.", "The remaining notes are on the crystal's structure and ground state.", "At its size, the gap in r²SCAN is typically 20 to 40% too narrow, by our tests, and can be under half the real one."]}, "run_times": {"this_property": ["Our DFT code, r²SCAN single point (3 atoms, 5×5×5 k-mesh): 4 s on 4 vCPUs (Intel Xeon).", "Our DFT code, HSE06 single point with band energies (3 atoms, 6×6×6 k-mesh, bands at 2 k-points): 12 s on 16 vCPUs (Intel Xeon).", "Our DFT code, r²SCAN single point with band energies (3 atoms, 6×6×6 k-mesh, bands at 4 k-points): 5 s on 4 vCPUs (Intel Xeon).", "Our DFT code, r²SCAN DFPT Γ-point phonons, permittivity and Born charges with their ground state (3 atoms, 6×6×6 k-mesh, further k-points of its own for the field's response): 25 s on 4 vCPUs (Intel Xeon).", "pydefect, finite-size charge corrections, 70 runs: 1 to 3 s each on 4 vCPUs, summing to 2.2 min.", "Its runs, timed or not, include those on the perfect crystal, and any on an element, but not those behind its hull of competing phases."]}}